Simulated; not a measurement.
{"formula": "TmCuB5O10", "space_group": "Ibam", "property": "electric field gradients and quadrupole couplings", "method": {"name": "r²SCAN+U (U = 3 eV on Cu)", "program": "our DFT code", "known_error": "In our tests on 74 crystals, none a known magnet or with a U, 83 quadrupole couplings lay typically 10% from the measured ones, but small ones can be far off, and in four salts with nearly degenerate d orbitals Fe's Mössbauer splittings were mostly 1.6 to 3 times too large."}, "notes": ["The gradients are for atoms at rest. Vzz is the tensor's principal value of largest size. A coupling is the size of eQVzz/h, for the isotope's tabulated quadrupole moment Q (Stone, IAEA, INDC(NDS)-0833, 2021). A site's number counts its element's sites in the structure's order.", "The gradients are those of the magnetic state, whose order, uneven filling of the orbitals or slight distortion can give a site a gradient or an asymmetry that the structure's symmetry forbids. Where it makes a site's atoms differ, the largest is given. An NQR line leaves out the hyperfine field of that order, which would split it.", "Any hyperfine field from the 4f moments of Tm is left out.", "The remaining notes are on the crystal's structure and ground state.", "Tm is calculated as trivalent, with its 4f electrons held in the core, so their moment and levels are left out. Its PAW file is pslibrary's, regenerated with an added f projector that was set by agreement with VASP.", "Tm's empty 4f level may really lie below the conduction band, and narrow the gap.", "In our tests on ten oxides and oxychlorides of divalent Cu, the gap in r²SCAN with a U missed measured ones by 0.4 eV on average, and was from 1.0 too narrow to 0.4 too wide.", "r²SCAN+U can choose the wrong magnetic order, or give one to a crystal that really has none."], "caution": "Some of these results are doubtful; see the notes after them.", "structure": {"cell": {"a": 6.157, "b": 8.481, "c": 12.605}, "sites": [["Tm", "4a", 0, 0, 0.25], ["Cu", "4c", 0, 0, 0], ["B", "4b", 0.5, 0, 0.25], ["B", "16k", 0.1181, 0.308, 0.0992], ["O", "8j", 0.1498, 0.3749, 0], ["O", "16k", 0.0642, 0.1558, 0.112], ["O", "16k", 0.1515, 0.4054, 0.1862]], "relaxed_in": "r²SCAN+U (U = 3 eV on Cu)", "starting_structure": "a measured one from the Crystallography Open Database"}, "values": {"sites": {"Tm": {"Vzz_1e21_V_per_m2": null}, "Cu": {"Vzz_1e21_V_per_m2": -18.3, "asymmetry": 0.13, "Vzz_axis": "at 89° to its shortest bond (to O)", "isotope": "63Cu", "quadrupole_coupling_size_MHz": 97.2, "highest_NQR_line_MHz": 48.7}, "B1": {"Vzz_1e21_V_per_m2": 0.147, "asymmetry": 0.33, "isotope": "11B", "quadrupole_coupling_size_MHz": 0.144, "highest_NQR_line_MHz": 0.073}, "B2": {"Vzz_1e21_V_per_m2": 2.72, "asymmetry": 0.19, "isotope": "11B", "quadrupole_coupling_size_MHz": 2.67, "highest_NQR_line_MHz": 1.34}, "O1": {"Vzz_1e21_V_per_m2": 8.77, "asymmetry": 0.66, "isotope": "17O", "quadrupole_coupling_size_MHz": 5.43, "highest_NQR_line_MHz": 1.52}, "O2": {"Vzz_1e21_V_per_m2": 5.83, "asymmetry": 0.38, "isotope": "17O", "quadrupole_coupling_size_MHz": 3.61, "highest_NQR_line_MHz": 1.05}, "O3": {"Vzz_1e21_V_per_m2": -10.3, "asymmetry": 0.91, "isotope": "17O", "quadrupole_coupling_size_MHz": 6.39, "highest_NQR_line_MHz": 1.71}}}, "ground_state": {"method": "r²SCAN+U", "program": "our DFT code", "energy_above_hull_meV_per_atom": 20, "magnetic_order_without_4f_moments": "ferromagnetic", "kind_of_order_is_decided_in_this_method": false}, "notes_on_the_results": {"notes": ["In 10²¹ V/m², Vzz comes out as −23.4 (asymmetry 0.42) at Tm. That isn't given as a value, since the 4f electrons are frozen as a round shell, which leaves out their own gradient.", "Among the atoms of Cu, Vzz lies along 2 different directions.", "By Löwdin's projections, Cu's d orbitals hold 9.25 electrons, and dxy + dx²−y² − (dxz + dyz)/2 − dz² is −0.69, with z along the axis of Vzz. These counts move charge from anions to cations, so they compare only between sites with like neighbours, and to about 0.03 electron. A positive imbalance makes Vzz more positive, but uneven p orbitals, which aren't counted, often outweigh it.", "Where the asymmetry is near 1, Vzz's sign and axis say little.", "The remaining notes are on the crystal's structure and ground state.", "The crystal's relaxation began in space group Iba2 with 34 atoms in the primitive cell, and ended within 0.03 Å of the higher symmetry of space group Ibam.", "The magnetic order is undecided, since the lowest states are too close to rank with confidence.", "The gap depends on the order: in r²SCAN+U and on the same k-points, another state, with opposed spins and no net moment, has a gap that is 0.09 eV wider.", "The electrons with a U may settle in several states, and this is the lowest that a search found in this cell."]}, "run_times": {"this_property": ["Our DFT code, r²SCAN+U single point with electric field gradients (34 atoms, 135 k-points, spin-polarised): 45 s on 16 vCPUs (AMD EPYC).", "Our DFT code, r²SCAN+U single point (34 atoms, 135 k-points, spin-polarised): 40 s on 16 vCPUs (AMD EPYC).", "Together these used 23 vCPU-minutes."]}}